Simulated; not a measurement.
{"formula": "TlCoPaS3", "space_group": "Cmcm", "property": "band gap", "method": {"name": "HSE06, without phonons or spin–orbit coupling", "program": "The DFT code, with its own PAW data", "known_error": "We have no test on such magnets, and in our tests on four magnetic dioxides of actinides HSE06 missed the measured gap by 0.3 eV on average."}, "notes": ["Spin–orbit coupling, which is left out, may narrow this gap.", "In our tests on 202 insulators with thallium, it took 0.15 eV off the gap in the median, and up to 1.0.", "HSE06 can open a false gap in a magnetic chalcogenide, pnictide or intermetallic compound of V, Cr, Fe, Co or Ni that is really a metal, or make a real gap far too wide: in one of our tests three times the measured one.", "HSE06 with spin–orbit coupling isn't set up here for magnets.", "The remaining notes are on the crystal's structure and ground state.", "Few compounds of Pa have been made, so a missing competing phase is likelier than usual.", "A partly filled 5f shell has several states in r²SCAN, and a calculation can end in one that is up to 0.1 eV per atom above the lowest, with another gap and another ranking of the magnetic orders.", "r²SCAN puts the filled 5f levels of protactinium too high and the empty ones too low, which can close a gap, and then makes its magnetic order unreliable.", "Without a U, r²SCAN can turn an insulating sulfide or selenide with moments into a metal, as r²SCAN did GaV₄S₈ in our tests, though most such metals had no gap in HSE06 either.", "r²SCAN can give a metal moments that are too large, or that the real one lacks, and can choose the wrong order.", "r²SCAN puts the magnetic metals Cr, Fe and Co too low in energy beside many of their compounds, so this crystal's energy above the hull may be too high."], "caution": "The crystal's structure or ground state is in some doubt; see the notes after the results.", "structure": {"cell": {"a": 3.804, "b": 14.631, "c": 10.099}, "sites": [["Tl", "4c", 0, 0.2535, 0.25], ["Co", "4c", 0, 0.5332, 0.25], ["Pa", "4a", 0, 0, 0], ["S", "4c", 0, 0.9378, 0.25], ["S", "8f", 0, 0.3757, 0.5669]], "relaxed_in": "r²SCAN", "starting_structure": "a calculated one from the Alexandria database"}, "values": {"band_gap_eV": 1.24, "gap_type": null, "least_direct_gap_eV": null, "band_gap_with_spin_orbit_eV": null}, "ground_state": {"method": "r²SCAN", "program": "dft", "energy_above_hull_meV_per_atom": 1, "band_gap_eV": 0.0, "band_gap_with_spin_orbit_eV": 0.0, "magnetic_order": "ferrimagnetic", "kind_of_order_is_decided_in_this_method": false}, "notes_on_the_results": {"notes": ["By itself the majority spin has a gap of 2.89 eV, and the minority spin one of 1.24.", "The band edges were sought over the whole zone, but the least direct gap wasn't.", "HSE06's state is the lowest that the DFT code found in a search among other orbitals, spin states and valences, in the ground state's cell and magnetic order.", "It lies 9.5 meV per atom below the state that HSE06 reaches without a search, which has no gap.", "Its electrons have less symmetry than the structure, which wasn't relaxed in that state.", "A distortion would probably widen the gap.", "The search can miss a lower state, and doesn't try orders of the charges or orbitals that need a larger cell.", "The gap is from a k-mesh of 81 points, and changes by under 1% on one of 192.", "The structure was relaxed as a metal's, since r²SCAN leaves it no gap.", "The remaining notes are on the crystal's structure and ground state.", "The ground state's moments on protactinium are the spins alone, without the orbital moments that spin–orbit coupling brings. The real moments on protactinium, and their order, may be quite different, or they may vanish.", "The magnetic order is undecided, since the lowest states are too close to rank with confidence."]}, "run_times": {"this_property": ["HSE06 single point (12 atoms, 81 k-points, spin-polarised): 98 s on 16 vCPUs (Intel Xeon).", "HSE06 search for a lower state of the electrons (12 atoms, 81 k-points, spin-polarised): 38 min on 16 vCPUs (Intel Xeon).", "HSE06 single point with a search for the band edges (12 atoms, 81 k-points, spin-polarised): 71 s on 16 vCPUs (Intel Xeon).", "HSE06 single point with a search for the band edges, on a denser k-mesh (12 atoms, 192 k-points, spin-polarised): 3.8 min on 16 vCPUs (Intel Xeon).", "Together these used 12 vCPU-hours."]}}